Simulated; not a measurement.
{"formula": "NaNbO3", "space_group": "Pna2_1", "property": "orbital make-up of the electronic states", "method": {"name": "r²SCAN, with Löwdin's projections of the states", "program": "our DFT code", "known_error": "In our tests on 61 crystals, our DFT code and VASP agreed within 0.05 eV on a centre and 1 point on a share nine times in ten, but another choice of orbitals often changes a share by 10 to 60% of itself, and typically moves a centre by 0.1 eV, or by 0.3 for an early metal's d and 0.7 for a metal's p."}, "notes": ["Our DFT code projects the states on free atoms' orbitals, made orthogonal by Löwdin's method, and our own script averages over energy, so counts and shares are approximate.", "A shell's centre is the mean energy of the middle 80% of its filled states, over all its element's atoms, and its marks are the means around their 10% and 90% points. Its count includes its share of the bonds, so a formally empty shell has one too.", "What a shell has below the lowest energy that is counted, as in the 2s bands of N, O and F, is left out, so its count can be short.", "Energies are from the valence-band top, and states are counted down to −12 eV. A shell may have gaps between its marks, so its centre is a mean and needn't be a level. Weight in a distant band can pull a mark far out, and the centre too.", "The shares of the highest filled and the lowest empty state are means over any states that are degenerate with them. Those within 0.3 eV can differ, since a flatter band nearby can outweigh that state.", "The rest of the states lies in shells that aren't named, such as most elements' outer s, or in no orbital, as between the atoms. Most metals' empty p shells aren't projected on, so their neighbours' counts and shares take in part of that weight.", "The remaining notes are on the crystal's structure and ground state.", "The gap in r²SCAN is typically 20 to 30% too narrow, by our tests."], "values": {"filled_shells": {"Nb 4d": {"electrons_per_atom": 2.5, "centre_eV": -3.49, "lower_mark_eV": -4.8, "upper_mark_eV": -1.8}, "O 2p": {"electrons_per_atom": 4.9, "centre_eV": -2.05, "lower_mark_eV": -4.3, "upper_mark_eV": -0.4}}, "shares_within_0.3_eV_of_the_valence_band_top_percent": {"O 2p": 98, "the rest": 1}, "shares_within_0.3_eV_of_the_conduction_band_bottom_percent": {"Nb 4d": 89, "O 2p": 9, "the rest": 1}, "shares_of_the_highest_filled_state_percent": {"O 2p": 99, "the rest": 1}, "shares_of_the_lowest_empty_state_percent": {"Nb 4d": 95, "O 2p": 5}}, "structure": {"cell": {"a": 5.516, "b": 5.442, "c": 7.889}, "sites": [["Na", "4a", 0.0254, 0.0064, 0], ["Nb", "4a", 0.0085, 0.4973, 0.2492], ["O", "4a", 0.0149, 0.4277, 0.4806], ["O", "4a", 0.2031, 0.7915, 0.2659], ["O", "4a", 0.224, 0.7837, 0.6927]], "relaxed_in": "r²SCAN", "starting_structure": "a calculated one from the Materials Project"}, "ground_state": {"method": "r²SCAN", "program": "our DFT code", "energy_above_hull_meV_per_atom": 0, "magnetic_order": "none"}, "run_times": {"this_property": ["Our DFT code, r²SCAN single point with density of states (20 atoms, 100 k-points, 700-point k-mesh for the density of states): 44 s on 16 vCPUs (AMD EPYC)."]}}